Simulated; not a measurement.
{"formula": "YMgSn", "space_group": "P-62m", "property": "electric field gradients and quadrupole couplings", "method": {"name": "r²SCAN", "program": "dft", "known_error": "These runs use the DFT code's usual PAW data, as the ground state did."}, "notes": ["The gradients are for atoms at rest. Vzz is the tensor's principal value of largest size. A coupling is the size of eQVzz/h, for the isotope's tabulated quadrupole moment Q (Stone, IAEA, INDC(NDS)-0833, 2021). A site's number counts its element's sites in the structure's order.", "Spin–orbit coupling is left out, which can move the gradients at and beside Sn. In our tests it moved some heavy elements' by next to nothing, and Bi's in Bi₂Se₃ by over half.", "The gradients are those of the magnetic state, whose order, uneven filling of the orbitals or slight distortion can give a site a gradient or an asymmetry that the structure's symmetry forbids. Where it makes a site's atoms differ, the largest is given. An NQR line leaves out the hyperfine field of that order, which would split it.", "The remaining notes are on the crystal's structure and ground state.", "r²SCAN can give a metal moments that are too large, or that the real one lacks, and can choose the wrong order."], "caution": "Some of these results are doubtful; see the notes after them.", "structure": {"cell": {"a": 7.717, "c": 4.445}, "sites": [["Y", "3f", 0.4051, 0, 0], ["Mg", "3g", 0.7489, 0, 0.5], ["Sn", "1a", 0, 0, 0], ["Sn", "2d", "1/3", "2/3", 0.5]], "relaxed_in": "r²SCAN", "starting_structure": "a calculated one from the Alexandria database"}, "values": {"sites": {"Y": {"Vzz_1e21_V_per_m2": 2.19, "asymmetry": 0.4}, "Mg": {"Vzz_1e21_V_per_m2": -0.4, "asymmetry": 0.94, "Vzz_axis": "at right angles to c", "isotope": "25Mg", "quadrupole_coupling_size_MHz": 1.94, "highest_NQR_line_MHz": 0.518}, "Sn1": {"Vzz_1e21_V_per_m2": 2.52, "asymmetry": 0.0}, "Sn2": {"Vzz_1e21_V_per_m2": -9.24, "asymmetry": 0.0}}}, "ground_state": {"method": "r²SCAN", "program": "dft", "energy_above_hull_meV_per_atom": 70, "magnetic_order": "ferromagnetic"}, "notes_on_the_results": {"notes": ["At Y, Sn1 and Sn2, a coarser mesh of k-points may change the gradient by up to a quarter, or by 0.04 × 10²¹ V/m² where it is small.", "Where the asymmetry is near 1, Vzz's sign and axis say little.", "The remaining notes are on the crystal's structure and ground state.", "The crystal lies 70 meV per atom above another structure of this formula, one built by analogy with a form of TbMgSn, in space group I4/mmm."]}, "run_times": {"this_property": ["r²SCAN single point with electric field gradients (9 atoms, 2,178 k-points, spin-polarised): 7.1 min on 4 vCPUs (Intel Xeon).", "r²SCAN single point with electric field gradients on a coarser k-mesh as a check (9 atoms, 1,134 k-points, spin-polarised): 6.1 min on 4 vCPUs (Intel Xeon).", "Together these used 53 vCPU-minutes."]}}